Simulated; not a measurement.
{"formula": "K2TlSbCl6", "space_group": "R3", "property": "band gap", "method": {"name": "HSE06, without phonons or spin–orbit coupling, but for the values that name the coupling", "program": "dft", "known_error": "In our tests on ten halides of Tl or Pb, HSE06 without spin–orbit coupling missed the measured gap by 0.3 eV on average, either way."}, "notes": ["The change that spin–orbit coupling makes to the gap is from HSE06 made self-consistent with it.", "In our tests on five halides of Tl or Pb, HSE06's gap with the coupling was 0.4 to 1.0 eV narrower than the measured one."], "structure": {"cell": {"a": 7.738, "c": 18.75}, "sites": [["K", "3a", 0, 0, 0], ["K", "3a", 0, 0, 0.486], ["Tl", "3a", 0, 0, 0.2141], ["Sb", "3a", 0, 0, 0.7046], ["Cl", "9b", 0.0051, 0.388, 0.4437], ["Cl", "9b", 0.0775, 0.6827, 0.2854]], "relaxed_in": "r²SCAN+rVV10", "starting_structure": "a calculated one from the Alexandria database"}, "values": {"band_gap_eV": 3.39, "gap_type": "direct", "valence_top_at": "Γ", "conduction_bottom_at": "Γ", "least_direct_gap_eV": 3.39, "band_gap_with_spin_orbit_eV": 2.88, "gap_type_with_spin_orbit": "indirect, but nearly direct", "least_direct_gap_with_spin_orbit_eV": 2.91}, "ground_state": {"method": "r²SCAN+rVV10", "program": "dft", "energy_above_hull_meV_per_atom": 48, "band_gap_eV": 2.94, "band_gap_with_spin_orbit_eV": 2.44, "magnetic_order": "none"}, "run_times": {"this_property": ["HSE06 single point with band energies, 2 runs (10 atoms, bands at 1 k-point): 14 s (16 k-points) and 27 s (3×3×3 k-mesh) on 16 vCPUs (Intel Xeon).", "HSE06+SOC single point with band energies (10 atoms, 16 k-points, bands at 1 k-point): 94 s on 16 vCPUs (Intel Xeon).", "Together these used 36 vCPU-minutes."]}}